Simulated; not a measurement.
{"formula": "C9H6N3O7Tb", "space_group": "P-1", "property": "electric field gradients and quadrupole couplings", "method": {"name": "r²SCAN+rVV10", "program": "our DFT code", "known_error": "In our tests on 74 crystals, 83 quadrupole couplings of various elements lay typically 10% from the measured ones, and within 25% four times in five, though small ones can be far off."}, "notes": ["The gradients are for atoms at rest. Vzz is the tensor's principal value of largest size. A coupling is the size of eQVzz/h, for the isotope's tabulated quadrupole moment Q (Stone, IAEA, INDC(NDS)-0833, 2021). A site's number counts its element's sites in the structure's order.", "Our tests had no ²H, and no ¹⁴N in a molecule. Where water or a CH₃, NH₃ or NH₄ group turns, a measured coupling is an average, and can be far smaller.", "Any hyperfine field from the 4f moments of Tb is left out.", "The remaining notes are on the crystal's structure and ground state.", "Tb is calculated as trivalent, with its 4f electrons held in the core, so their moment and levels are left out. Its PAW file is pslibrary's, regenerated with an added f projector that was set by agreement with VASP.", "Tb's filled 4f level can really lie above the anions' bands, and narrow the gap greatly.", "The gap in r²SCAN+rVV10 is usually too narrow, unless a real 4f level lies inside it."], "caution": "Some of these results are doubtful; see the notes after them.", "values": {"sites": {"Tb": {"Vzz_1e21_V_per_m2": null}, "C1": {"Vzz_1e21_V_per_m2": -1.81, "asymmetry": 0.92}, "C2": {"Vzz_1e21_V_per_m2": 3.85, "asymmetry": 0.28}, "C3": {"Vzz_1e21_V_per_m2": 2.59, "asymmetry": 0.69}, "C4": {"Vzz_1e21_V_per_m2": 2.59, "asymmetry": 0.79}, "C5": {"Vzz_1e21_V_per_m2": 2.37, "asymmetry": 0.36}, "C6": {"Vzz_1e21_V_per_m2": 4.56, "asymmetry": 0.21}, "C7": {"Vzz_1e21_V_per_m2": 3.44, "asymmetry": 0.6}, "C8": {"Vzz_1e21_V_per_m2": 3.28, "asymmetry": 0.17}, "C9": {"Vzz_1e21_V_per_m2": 3.7, "asymmetry": 0.27}, "O1": {"Vzz_1e21_V_per_m2": 13.5, "asymmetry": 0.3, "isotope": "17O", "quadrupole_coupling_size_MHz": 8.35, "highest_NQR_line_MHz": 2.46}, "O2": {"Vzz_1e21_V_per_m2": -12.5, "asymmetry": 0.44, "isotope": "17O", "quadrupole_coupling_size_MHz": 7.76, "highest_NQR_line_MHz": 2.25}, "O3": {"Vzz_1e21_V_per_m2": -12.5, "asymmetry": 0.85, "isotope": "17O", "quadrupole_coupling_size_MHz": 7.76, "highest_NQR_line_MHz": 2.1}, "O4": {"Vzz_1e21_V_per_m2": -11.0, "asymmetry": 0.75, "isotope": "17O", "quadrupole_coupling_size_MHz": 6.8, "highest_NQR_line_MHz": 1.87}, "O5": {"Vzz_1e21_V_per_m2": -12.1, "asymmetry": 0.53, "isotope": "17O", "quadrupole_coupling_size_MHz": 7.49, "highest_NQR_line_MHz": 2.14}, "O6": {"Vzz_1e21_V_per_m2": -12.1, "asymmetry": 0.51, "isotope": "17O", "quadrupole_coupling_size_MHz": 7.5, "highest_NQR_line_MHz": 2.15}, "O7": {"Vzz_1e21_V_per_m2": -13.3, "asymmetry": 0.76, "isotope": "17O", "quadrupole_coupling_size_MHz": 8.26, "highest_NQR_line_MHz": 2.27}, "N1": {"Vzz_1e21_V_per_m2": -9.32, "asymmetry": 0.85, "Vzz_axis": "at 42° to its shortest bond (to C)", "isotope": "14N", "quadrupole_coupling_size_MHz": 4.61, "highest_NQR_line_MHz": 4.43}, "N2": {"Vzz_1e21_V_per_m2": 6.35, "asymmetry": 0.98, "isotope": "14N", "quadrupole_coupling_size_MHz": 3.14, "highest_NQR_line_MHz": 3.12}, "N3": {"Vzz_1e21_V_per_m2": -7.92, "asymmetry": 0.14, "Vzz_axis": "at 57° to its shortest bond (to C)", "isotope": "14N", "quadrupole_coupling_size_MHz": 3.91, "highest_NQR_line_MHz": 3.08}, "H1": {"Vzz_1e21_V_per_m2": 2.69, "asymmetry": 0.23, "isotope": "2H", "quadrupole_coupling_size_MHz": 0.186, "highest_NQR_line_MHz": 0.15}, "H2": {"Vzz_1e21_V_per_m2": 2.79, "asymmetry": 0.03, "isotope": "2H", "quadrupole_coupling_size_MHz": 0.193, "highest_NQR_line_MHz": 0.146}, "H3": {"Vzz_1e21_V_per_m2": 2.8, "asymmetry": 0.07, "isotope": "2H", "quadrupole_coupling_size_MHz": 0.194, "highest_NQR_line_MHz": 0.148}, "H4": {"Vzz_1e21_V_per_m2": 3.59, "asymmetry": 0.13, "isotope": "2H", "quadrupole_coupling_size_MHz": 0.248, "highest_NQR_line_MHz": 0.194}, "H5": {"Vzz_1e21_V_per_m2": 3.33, "asymmetry": 0.14, "isotope": "2H", "quadrupole_coupling_size_MHz": 0.23, "highest_NQR_line_MHz": 0.181}, "H6": {"Vzz_1e21_V_per_m2": 2.73, "asymmetry": 0.05, "isotope": "2H", "quadrupole_coupling_size_MHz": 0.188, "highest_NQR_line_MHz": 0.144}}}, "structure": {"cell": {"a": 7.009, "b": 7.76, "c": 10.14, "alpha": 92.12, "beta": 101.21, "gamma": 102.65}, "sites": [["Tb", "2i", 0.2145, 0.2069, 0.0776], ["C", "2i", 0.0549, 0.88, 0.2362], ["C", "2i", 0.0913, 0.5503, 0.9733], ["C", "2i", 0.1511, 0.752, 0.4905], ["C", "2i", 0.167, 0.0034, 0.35], ["C", "2i", 0.2112, 0.9411, 0.4773], ["C", "2i", 0.3051, 0.063, 0.588], ["C", "2i", 0.3125, 0.2901, 0.4347], ["C", "2i", 0.353, 0.2406, 0.5667], ["C", "2i", 0.4985, 0.0482, 0.9347], ["O", "2i", 0.008, 0.9407, 0.1193], ["O", "2i", 0.0716, 0.6833, 0.9107], ["O", "2i", 0.1841, 0.6807, 0.5989], ["O", "2i", 0.2459, 0.4896, 0.9978], ["O", "2i", 0.4058, 0.1694, 0.9209], ["O", "2i", 0.4119, 0.0043, 0.1488], ["O", "2i", 0.4719, 0.6094, 0.8071], ["N", "2i", -0.0003, 0.7109, 0.2504], ["N", "2i", 0.052, 0.6542, 0.3745], ["N", "2i", 0.2225, 0.1758, 0.3282], ["H", "2i", -0.0139, 0.523, 0.3805], ["H", "2i", 0.339, 0.0183, 0.6877], ["H", "2i", 0.3536, 0.4279, 0.4136], ["H", "2i", 0.3783, 0.6591, 0.7439], ["H", "2i", 0.3953, 0.5547, 0.8726], ["H", "2i", 0.4194, 0.3396, 0.651]], "relaxed_in": "r²SCAN+rVV10", "starting_structure": "a measured one from the Crystallography Open Database"}, "ground_state": {"method": "r²SCAN+rVV10", "program": "our DFT code", "energy_above_hull_meV_per_atom": 175, "magnetic_order_without_4f_moments": "none"}, "notes_on_the_results": {"notes": ["In 10²¹ V/m², Vzz comes out as +11.1 (asymmetry 0.48) at Tb. That isn't given as a value, since the 4f electrons are frozen as a round shell, which leaves out their own gradient.", "By Löwdin's projections, N1's p orbital along the axis of Vzz holds 1.56 electrons, and the two across it 1.13 each on average; N2's p orbital along the axis of Vzz holds 1.08 electrons, and the two across it 1.41 each on average; N3's p orbital along the axis of Vzz holds 1.55 electrons, and the two across it 1.17 each on average. These counts move charge from anions to cations, so they compare only between sites with like neighbours, and to about 0.03 electron. In our tests such counts followed large changes of a gradient, but not always those of about 10%.", "Where the asymmetry is near 1, Vzz's sign and axis say little."]}, "run_times": {"this_property": ["Our DFT code, r²SCAN+rVV10 single point with electric field gradients (52 atoms, 80 k-points): 37 s on 16 vCPUs (AMD EPYC).", "Our DFT code, r²SCAN+rVV10 single point (52 atoms, 80 k-points): 45 s on 16 vCPUs (AMD EPYC).", "Together these used 22 vCPU-minutes."]}}